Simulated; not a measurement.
{"formula": "TiWO4", "space_group": "Cmmm", "property": "surface energy and band edges", "of": {"face": "(1 0 0)", "terminations": ["O, with TiWO2 at 1.28 Å beneath it as cut", "O, with TiWO2 at 1.28 Å beneath it as cut"]}, "method": {"name": "r²SCAN+U (U = 1.4 eV on Ti and 3 eV on W) on a slab", "program": "dft"}, "notes": ["The cut breaks 9.9 W–O (2.00 Å) bonds per nm², for the two new faces together.", "The slab's two sides end in the same planes, but their atoms may lie differently, so its energy and stress are their means, and any pair of numbers has one for each.", "In the slab, the orbitals that have a U started from the crystal's own filling. The free atoms were slightly shaken. The outer ions' other fillings weren't searched, and one may lie lower.", "The slab is bare and stoichiometric. A learned potential (PET-OMat) chose its cut and starting positions, from which r²SCAN+U relaxed it, with its middle held.", "The values leave out spin–orbit coupling.", "The remaining notes are on the crystal's structure and ground state.", "The gap in r²SCAN+U may be too narrow, but a U on Mo or W can also open a gap in a crystal that is really a metal.", "The magnetic orders were compared without spin–orbit coupling, which is strong on W, and can change which is lowest.", "r²SCAN+U can choose the wrong magnetic order, or give one to a crystal that really has none."], "caution": "Some of these results are doubtful; see the notes after them.", "structure": {"cell": {"a": 6.565, "b": 6.678, "c": 3.023}, "sites": [["Ti", "2a", 0, 0, 0], ["W", "2c", 0.5, 0, 0.5], ["O", "4h", 0.195, 0, 0.5], ["O", "4i", 0, 0.2913, 0]], "relaxed_in": "r²SCAN+U (U = 1.4 eV on Ti and 3 eV on W)", "starting_structure": "a calculated one from the Alexandria database", "slab": {"atoms": 96, "thickness_A": 13.1, "surface_cell": {"a": 7.33, "b": 11.26, "gamma": 102.0}}}, "values": {"mean_surface_energy_J_per_m2": null, "ionisation_energy_eV": null, "electron_affinity_eV": null}, "ground_state": {"method": "r²SCAN+U", "program": "dft", "energy_above_hull_meV_per_atom": 19, "magnetic_order": "antiferromagnetic"}, "notes_on_the_results": {"notes": ["The slab, or the cell that it's set against, may not have kept the crystal's state of spins and orbitals. So its figures are unreliable, and none is given as a value.", "The remaining notes are on the crystal's structure and ground state.", "Another structure of this formula, one from the Materials Project in space group P2/m, lies 6 meV per atom below the crystal.", "In rougher runs, whose k-points may differ, another magnetic order lies only 2.3 meV per W above the one that is given, and has a gap in r²SCAN+U that is about 0.4 eV narrower.", "Against the structure on which the magnetic orders were first compared, the lowest one's relaxation strains the crystal by up to 2.9% and shifts atoms by up to 0.04 Å.", "A U works against bonds between atoms of Mo or W, and favours moments in their place. In this crystal, atoms of Mo or W have moments, and their polyhedra share edges or faces. Not all such neighbours really bond. But if these do, their moments, their couplings and the gap may be false, and a form with shorter bonds may be more stable. An oxide may also seem much more stable than it is: of 36 with such moments, the U lowered the energy above the hull in 28, and by over 100 meV per atom in 11."], "on_the_method": {"known_error": "None applies, since it gives no value."}}, "run_times": {"this_property": ["The learned potential PET-OMat, first guess at the structure, which DFT may not use (24 atoms): 8 s on 4 vCPUs (AMD EPYC).", "The learned potential PET-OMat, screening and relaxations of candidate slabs, 5 runs: from 14 s (at most 96 atoms) to 10 min (at most 200 atoms, 9 faces) on 16 vCPUs (AMD EPYC), summing to 21 min.", "r²SCAN+U relaxation in a fixed cell, 8 runs (spin-polarised): from 2.4 min (24 atoms, 112 k-points, 9 steps) to 16 min (168 atoms, 8 k-points, cell with vacuum, 8 steps) on 16 vCPUs (AMD EPYC), summing to 57 min.", "r²SCAN+U single point, 9 runs (spin-polarised): from 15 s (24 atoms, 150 k-points) to 4.7 min (168 atoms, 8 k-points, cell with vacuum) on 16 vCPUs (AMD EPYC), summing to 19 min.", "r²SCAN+U single point with band energies, 2 runs (spin-polarised): 14 s (24 atoms, 90 k-points, bands at 1 k-point) and 13 min (168 atoms, 8 k-points, bands at 17 k-points, cell with vacuum) on 16 vCPUs (AMD EPYC).", "r²SCAN+U single point with band energies (24 atoms, 36 k-points, bands at 1 k-point, spin-polarised): 16 s on 4 vCPUs (AMD EPYC).", "HSE06 single point with band energies, 2 runs (24 atoms, 36 k-points, spin-polarised): 68 s (bands at 3 k-points) and 70 s (bands at 4 k-points) on 16 vCPUs (AMD EPYC).", "PBEsol+U single point, 2 runs (24 atoms, 3×3×3 k-mesh, spin-polarised): 12 to 21 s each on 4 vCPUs (AMD EPYC).", "PBEsol+U search for the lowest filling of the orbitals (24 atoms, 3×3×3 k-mesh, spin-polarised, light settings): 50 s on 4 vCPUs (AMD EPYC).", "HSE06 single point (120 atoms, 6 k-points, spin-polarised, cell with vacuum): 5.9 h on 32 vCPUs (Intel Xeon).", "Together these used 220 vCPU-hours.", "These runs were for 3 cuts of its faces together."]}}